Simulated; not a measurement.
{"formula": "Li4GaAl3O8", "space_group": "R-3m", "property": "refractive index and optical absorption", "method": {"name": "r²SCAN by independent particles, moved to HSE06's gap, without excitons, local fields, phonons or spin–orbit coupling", "program": "dft", "known_error": "In our tests on 54 crystals with direct gaps over 1.2 eV, it missed the refractive index measured below the gap by 3% on average, while Abbe numbers were about a quarter too high, and absorption near the edge was often only half the measured."}, "notes": ["The onsets share the error of HSE06's gap. In our tests on 19 crystals other than halides to which it gave over 6 eV, HSE06 missed the measured gap, mostly an edge of absorption, by 0.65 eV on average, and was usually too narrow.", "The remaining notes are on the crystal's structure and ground state.", "The gap in r²SCAN is typically 20 to 30% too narrow, by our tests."], "structure": {"cell": {"a": 5.653, "c": 14.229}, "sites": [["Li", "3a", 0, 0, 0], ["Li", "9e", 0.5, 0, 0], ["Ga", "3b", 0, 0, 0.5], ["Al", "9d", 0.5, 0, 0.5], ["O", "6c", 0, 0, 0.2385], ["O", "18h", 0.1623, 0.8377, 0.0939]], "relaxed_in": "r²SCAN", "starting_structure": "a calculated one from the Alexandria database"}, "values": {"refractive_index_at_long_wavelengths": 1.71, "electronic_permittivity": 2.91, "refractive_index_at_589_nm": 1.72, "refractive_index_at_589_nm_by_polarisation": {"across c": 1.73, "along c": 1.7}, "birefringence_at_long_wavelengths": 0.033, "birefringence_at_589_nm": 0.034, "abbe_number": 79, "onset_of_direct_absorption_at_1_per_μm_eV": 7.64, "onset_above_band_gap_eV": 0.17, "onset_of_direct_absorption_at_10_per_μm_eV": 7.92, "direct_absorption_at_589_nm_per_μm": 0, "efficiency_of_an_ideal_solar_cell_0.5_μm_thick_by_direct_absorption_percent": 0.0}, "ground_state": {"method": "r²SCAN", "program": "dft", "energy_above_hull_meV_per_atom": 18, "magnetic_order": "none"}, "notes_on_the_results": {"notes": ["Every transition is moved up by 1.04 eV, which makes the least direct gap 7.60 eV, as in HSE06. The band gap in HSE06 is 7.47 eV, and without phonons nothing is absorbed between the two. The calculated cell is nearly 4 copies of a smaller one, whose bands it folds together, so the least direct gap here may be an indirect gap of that smaller cell.", "The transition across r²SCAN's least direct gap, at Γ in this cell's folded zone, is forbidden or nearly so: its Kane energy 2|p|²/m is under 0.01 eV. The first transition at that point whose mean Kane energy is 1 eV or more lies 0.07 eV higher.", "The polarisations' onsets lie close together: their spread, from where one reaches 1 per μm to where all do, is 0.02 eV.", "Up to 15 eV, the mean ε₂, smoothed by 0.1 eV, has a peak of 3.5 at 12.8 eV."]}, "run_times": {"this_property": ["HSE06 single point with band energies (16 atoms, 50 k-points, bands at 3 k-points): 19 s on 16 vCPUs (Intel Xeon).", "r²SCAN single point with independent-particle optics (16 atoms, 5×5×5 k-mesh, 81 bands, k·p interpolation between the k-points): 15 s on 4 vCPUs (Intel Xeon).", "r²SCAN single point with independent-particle optics (16 atoms, 5×5×5 k-mesh, 1 k-point for the optics, 29 empty bands): 7 s on 4 vCPUs (Intel Xeon).", "Together these used 6.5 vCPU-minutes."]}}